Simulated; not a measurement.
{"formula": "ZrAu6Al", "space_group": "C2/m", "property": "optical response and colour of a metal", "method": {"name": "r²SCAN", "program": "dft", "known_error": "In our tests on 21 metals, its reflectance near 633 nm missed the measured one by 4 percentage points in the median, but by 19 to 28 in copper, TiN and AuAl₂, and in an earlier test by 38 in VN."}, "notes": ["The spectrum is that of independent particles, without local fields or spin–orbit coupling. The free electrons' damping isn't calculated, but taken as 0.1 eV. The transitions between bands are smeared by 0.1 eV, and their lifetimes, which would smooth peaks and dips, are left out.", "A reflectance is a flat surface's at normal incidence, and the colour is that of its mirror reflection in daylight. They and ε are means over polarisations. The film is free-standing and has that mean ε, and the sunlight is AM1.5G. The sphere is far smaller than the wavelength, and a value for a range is a mean over photon energy.", "r²SCAN puts the filled d bands of Au too high, so any transitions from them begin too low, in a true metal by some tenths of an eV.", "The lowest plasmon is taken as the first energy at which ε₁ rises through zero with an ε₂ under 2, or under 5 if that zero is sharp. The strongest peak of energy loss can lie far higher. Over 8 eV ε₁ often grazes zero, so the plasmon can be many eV wide, and another zero could have counted. Its energy hasn't been tested against measurement."], "structure": {"cell": {"a": 9.092, "b": 4.325, "c": 7.906, "beta": 115.53}, "sites": [["Zr", "2a", 0, 0, 0], ["Au", "4i", 0.2333, 0, 0.3785], ["Au", "4i", 0.2519, 0, 0.8646], ["Au", "4i", 0.4878, 0, 0.2557], ["Al", "2c", 0, 0, 0.5]], "relaxed_in": "r²SCAN", "starting_structure": "a calculated one from the Alexandria database"}, "values": {"unscreened_plasma_energy_of_free_electrons_eV": 4.02, "least_unscreened_plasma_energy_over_polarisations_eV": 3.22, "polarisation_of_plasmon_and_onset": "in the direction in which the crystal conducts best", "lowest_plasmon_eV": 11.48, "interband_onset_eV": null, "reflectance_percent": {"450 nm": 56, "550 nm": 57, "633 nm": 62, "650 nm": 63}, "permittivity_at_633_nm": {"ε1": -6.7, "ε2": 23}, "interband_ε2": {"0.5 eV": 32, "0.75 eV": 42, "1 eV": 56, "1.25 eV": 50, "1.5 eV": 36, "2 eV": 22, "3 eV": 15, "5 eV": 7.0}, "plasmonic_quality_−ε1/ε2_at_633_nm": 0.29, "colour_CIELAB": {"L*": 81, "a*": 2, "b*": 2, "C*": 3}, "sunlight_absorbed_by_an_opaque_piece_percent": 38, "daylight_through_a_10_nm_film_percent": 21, "width_of_hyperbolic_range_eV": 0.0, "absorption_of_a_small_sphere_in_water_um2_per_um3": {"400 to 700 nm": 14, "700 to 1350 nm": 3.4}, "mean_interband_ε2_from_800_to_2500_nm": 46}, "ground_state": {"method": "r²SCAN", "program": "dft", "energy_above_hull_meV_per_atom": 57, "magnetic_order": "none"}, "notes_on_the_results": {"notes": ["The free electrons' plasma energy is 4.02 eV (4.7 along b, 4.0 at 15° from a and 3.2 at 41° from c). The plasmon is given for light polarised in the direction in which the crystal conducts best. That polarisation's ε₁ first rises through zero at 0.67 eV, but with an ε₂ of 47 that is too damped to count as a plasmon. The lowest zero that is sharp, or has little loss, is the plasmon at 11.48 eV.", "Up to 8 eV, the mean ε₂ of the transitions between bands has a local peak of 56 at 1.0 eV. For light polarised in the direction in which the crystal conducts best, the ε₂ of the transitions between bands is already over 1 at 0.3 eV, the lowest energy that is looked at, so no onset is given. A clear window, in which it stays under 1 just above the plasmon, is looked for only where the plasmon lies under 5 eV.", "At 633 nm, depending on the polarisation, the reflectance runs from 59 to 67%, a contrast of 9 points by the unrounded values.", "The absorption of a small sphere of it in water has no strong, clear peak between 0.5 and 5 eV, but rises to 71 μm² per μm³ by 5 eV. The sphere's plasmon needs ε₁ near −3.5 and a small ε₂.", "From 1.12 eV to 1.81 eV, ε₁ is negative for one polarisation and positive for another, and that is the widest of several such stretches. But to count as hyperbolic it has to be larger in size than ε₂ in both, and no such range is 0.05 eV wide. Within that stretch it comes nearest at 1.26 eV, where ε is −15 + 53i along b and 13 + 45i at 49° from a."]}, "run_times": {"this_property": ["r²SCAN single point with independent-particle optics (8 atoms, 400 k-points, 200-point k-mesh for the optics, 113 bands, k·p interpolation between the k-points): 1.8 min on 4 vCPUs (AMD EPYC)."]}}